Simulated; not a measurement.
{"formula": "Zr3Fe2Si3", "space_group": "Cmcm", "property": "orbital make-up of the electronic states", "method": {"name": "r²SCAN, with Löwdin's projections of the states", "program": "our DFT code", "known_error": "In our tests on 61 crystals, our DFT code and VASP agreed within 0.05 eV on a centre and 1 point on a share nine times in ten, but another choice of orbitals often changes a share by 10 to 60% of itself, and typically moves a centre by 0.1 eV, or by 0.3 for an early metal's d and 0.7 for a metal's p."}, "notes": ["Our DFT code projects the states on free atoms' orbitals, made orthogonal by Löwdin's method, and our own script averages over energy, so counts and shares are approximate.", "A shell's centre is the mean energy of the middle 80% of its filled states, over all its element's atoms, and its marks are the means around their 10% and 90% points. Its count includes its share of the bonds, so a formally empty shell has one too.", "Energies are from the Fermi level, and states are counted down to −12 eV, or −17 for Zr 4d and Si 3p. A shell may have gaps between its marks, so its centre is a mean and needn't be a level. Weight in a distant band can pull a mark far out, and the centre too.", "Densities of states are of both spins, and are converged to about 5%, except beside narrow peaks and in dips. Those at the Fermi level are averaged over about 0.1 eV, so beside a steep edge they take in its tail.", "The rest of the states lies in shells that aren't named, such as most elements' outer s, or in no orbital, as between the atoms. Most metals' empty p shells aren't projected on, so their neighbours' counts and shares take in part of that weight.", "The remaining notes are on the crystal's structure and ground state.", "r²SCAN puts the magnetic metals Cr, Fe and Co too low in energy beside many of their compounds, so one that has been made can seem unstable, most of all where that element is among its competing phases.", "r²SCAN can give a metal moments that are too large, or that the real one lacks, and can choose the wrong order."], "caution": "The crystal's structure or ground state is in some doubt; see the notes after the results.", "values": {"filled_shells": {"Zr 4d": {"electrons_per_atom": 3.2, "centre_eV": -2.21, "lower_mark_eV": -6.2, "upper_mark_eV": -0.5}, "Fe 3d": {"electrons_per_atom": 6.9, "centre_eV": -2.4, "lower_mark_eV": -4.2, "upper_mark_eV": -0.7}, "Si 3p": {"electrons_per_atom": 3.1, "centre_eV": -3.41, "lower_mark_eV": -5.9, "upper_mark_eV": -1.4}}, "states_at_the_fermi_level_per_eV_per_atom": 0.41, "mean_states_per_eV_per_atom_in_ranges_from_the_fermi_level": {"−1.5 to 0 eV": 0.79, "−0.3 to 0 eV": 0.4, "0 to 0.3 eV": 0.51, "0 to 1.5 eV": 0.58}, "shares_at_the_fermi_level_percent": {"Zr 4d": 45, "Fe 3d": 40, "Si 3p": 8, "the rest": 7}, "states_at_the_fermi_level_per_eV_per_atom_of_its_element": {"Zr 4d": 0.5, "Fe 3d": 0.65, "Si 3p": 0.084}}, "structure": {"cell": {"a": 3.831, "b": 10.148, "c": 13.158}, "sites": [["Zr", "4c", 0, 0.1327, 0.25], ["Zr", "8f", 0, 0.4227, 0.1157], ["Fe", "8f", 0, 0.2766, 0.5836], ["Si", "4c", 0, 0.8335, 0.25], ["Si", "8f", 0, 0.1099, 0.042]], "relaxed_in": "r²SCAN", "starting_structure": "a calculated one from the Materials Project"}, "ground_state": {"method": "r²SCAN", "program": "our DFT code", "energy_above_hull_meV_per_atom": 27, "magnetic_order": "antiferromagnetic", "kind_of_order_is_decided_in_this_method": false}, "notes_on_the_results": {"notes": ["Within 1.5 eV of the Fermi level the density of states, per eV and atom and averaged over about 0.1 eV, is highest (1.12) at −1.15 eV. Within 1.5 eV of the Fermi level it is lowest (0.38) at −0.10 eV.", "The remaining notes are on the crystal's structure and ground state.", "The magnetic order is undecided, since the lowest states are too close to rank with confidence.", "In its magnetic order, a distortion shifts atoms by up to 0.02 Å, which is averaged out in the structure that is given."]}, "run_times": {"this_property": ["Our DFT code, r²SCAN single point with density of states (32 atoms, 105 k-points, 585-point k-mesh for the density of states, spin-polarised): 3.4 min on 16 vCPUs (AMD EPYC)."]}}